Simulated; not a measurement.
{"property": "energy of a planar fault", "host": "PbSe", "host_structure": "rock-salt", "fault": "coherent twin boundary through the anions on (1 1 1)", "series": ["The coherent twin boundary through the anions on (1 1 1) in rock-salt crystals", "Planar faults in rock-salt PbSe"], "definition": "The energy is the excess over the perfect crystal, for each unit of the fault's area. The crystal is mirrored across the boundary.", "method": "r²SCAN, with plane waves and PAW, in a periodic cell of 32 atoms with no vacuum, and two boundaries in its 57 Å. The learned potential PET-MAD relaxed 4 shaken starts, and 4 in cells doubled in the plane. r²SCAN relaxed the ideal structure, the potential's lowest and a shake of the best, with the atoms and the cell's third vector free. No atom was added or removed. The plane waves faded out smoothly about a cutoff of 450 eV, with Gaussian smearing of 0.01 eV, and energies are taken to zero width. It was relaxed on 6×6×1 k-points, and its energy is on 11×11×1. The DFT code's search for lower electronic states ran on each final structure, and included magnetic ones. HSE06, PBEsol and LDA repeated it as single points on r²SCAN's structures, at 300, 300 and 300 eV. The structures were scaled by 0.988 for PBEsol and 0.978 for LDA, which brings the pure host to that functional's own volume. HSE06 took the coarser mesh, and its energies add r²SCAN's change from that to the finer one. TASK gave band edges alone. There is no spin–orbit coupling, and no vibration or temperature. Neighbours are listed out to 3.77 Å, or to 1.22 times the nearest one's distance if that is more.", "known_errors": "Boundaries of this sort haven't been checked against measurements. Cells half as long again moved 14 faults' energies by 1.2 mJ/m² (0.5%) on average, and at most by 9 (2.5%). A search with about three times the starts changed none of 19 boundaries drawn at random.", "fault_energy_mJ_per_m2": {"r2SCAN": 112, "HSE06": 113, "PBEsol": 110, "LDA": 120}, "agreement": "The methods agree on the sign. They span 10, or 9% of their mean size.", "band_edges": {"about": "These are one-electron levels of the repeated cell, with no exciton. Each shift is from the perfect crystal's edge, aligned by the atoms' potentials midway between faults, and a narrowing over the gap means that the bands overlap. r²SCAN looked for the edges at the crystal's valleys and along lines of the plane's zone, and the other functionals took its best k-points, which are in the cell's first two reciprocal vectors. A share is a level's within 4 Å of a fault's middle, where 31% of the atoms lie. A level that the fault binds weakly or repels depends on the faults' spacing. A shift away from the gap comes from the repetition, and a lone fault has none. Against 12 measured falls of an exciton's energy at stacking faults, HSE06's narrowing had a median error of 23% (0.03 eV). It was within 15% for six of seven faults in 4H-SiC and 78% too large for the (4,1) fault, and 31 to 52% too small in GaN, ZnO and GaAs. Other boundaries' levels weren't checked. Cells half as long again moved five narrowings by 0.02 eV (14%) on average, and more than doubled 3C-SiC's, which is polar.", "HSE06": {"perfect_gap_eV": 0.786, "narrowing_eV": 0.082, "last_filled_level": {"shift_eV": 0.039, "share_near_a_fault": 0.37, "k_in_the_plane": [0.0, 0.0]}, "first_empty_level": {"shift_eV": -0.043, "share_near_a_fault": 0.32, "k_in_the_plane": [0.0, 0.0]}}, "r2SCAN": {"perfect_gap_eV": 0.668, "narrowing_eV": 0.072, "last_filled_level": {"shift_eV": 0.03, "share_near_a_fault": 0.37, "k_in_the_plane": [0.0, 0.0]}, "first_empty_level": {"shift_eV": -0.042, "share_near_a_fault": 0.32, "k_in_the_plane": [0.0, 0.0]}}, "TASK": {"perfect_gap_eV": 1.417, "narrowing_eV": 0.084, "last_filled_level": {"shift_eV": 0.028, "share_near_a_fault": 0.4, "k_in_the_plane": [0.0, 0.0]}, "first_empty_level": {"shift_eV": -0.056, "share_near_a_fault": 0.36, "k_in_the_plane": [0.0, 0.0]}}, "agreement_on_the_narrowing": "The methods agree on the sign. They span 0.012, or 15% of their mean size."}, "at_the_fault_r2SCAN": {"energy_for_each_cell_of_the_plane_meV": 115.8, "area_of_that_cell_ang2": 16.53, "on_the_coarser_mesh_mJ_per_m2": 111, "expansion_along_the_normal_ang": 0.157, "nearest_inequivalent_atoms": [{"element": "Pb", "height_ang": -5.43, "neighbours_ang": "6 Se at 3.090", "bader_charge_e": 0.96}, {"element": "Se", "height_ang": -3.64, "neighbours_ang": "3 Pb at 3.088, 3 Pb at 3.094", "bader_charge_e": -0.96}, {"element": "Pb", "height_ang": -1.85, "neighbours_ang": "3 Se at 3.094, 3 Se at 3.129, 1 Pb at 3.702", "bader_charge_e": 0.96}, {"element": "Se", "height_ang": 0.0, "neighbours_ang": "6 Pb at 3.129", "bader_charge_e": -0.95}]}, "starts_on_the_coarser_mesh_r2SCAN": [{"start": "the ideal structure", "atoms": 32, "energy_mJ_per_m2": 111, "sideways_move_from_the_ideal_ang": 0.0, "ended": "as the one given"}, {"start": "the potential's lowest", "atoms": 32, "energy_mJ_per_m2": 111, "sideways_move_from_the_ideal_ang": 0.0}, {"start": "a shake of the best", "atoms": 32, "energy_mJ_per_m2": 111, "sideways_move_from_the_ideal_ang": 0.01}], "perfect_crystal_r2SCAN": {"space_group": "Fm-3m (225)", "unstrained_cell_to_which_the_indices_refer": {"a_ang": 6.178, "b_ang": 6.178, "c_ang": 6.178, "alpha": 90.0, "beta": 90.0, "gamma": 90.0}, "bulk_modulus_at_fixed_shape_and_sites_GPa": 52, "unstrained_gap_eV": 0.67, "atoms": [{"element": "Se", "neighbours_ang": "6 Pb at 3.089", "bader_charge_e": -0.96}, {"element": "Pb", "neighbours_ang": "6 Se at 3.089", "bader_charge_e": 0.96}]}, "structure_r2SCAN": {"space_group": "P6_3/mmc (194)", "cell_ang": [[4.369, 0.0, 0.0], [2.184, 3.783, 0.0], [0.0, 0.0, 57.385]], "atoms_ang": ["Se 0.000 0.000 -0.139", "Pb 2.184 1.261 1.645", "Se 4.369 2.522 3.428", "Pb 0.000 0.000 5.213", "Se 2.184 1.261 6.995", "Pb 4.369 2.522 8.782", "Se 0.000 0.000 10.564", "Pb 2.184 1.261 12.356", "Se 4.369 2.522 14.207", "Pb 2.184 1.261 16.058", "Se 0.000 0.000 17.850", "Pb 4.369 2.522 19.632", "Se 2.184 1.261 21.419", "Pb 0.000 0.000 23.201", "Se 4.369 2.522 24.986", "Pb 2.184 1.261 26.770", "Se 0.000 0.000 28.553", "Pb 4.369 2.522 30.337", "Se 2.184 1.261 32.120", "Pb 0.000 0.000 33.905", "Se 4.369 2.522 35.687", "Pb 2.184 1.261 37.474", "Se 0.000 0.000 39.257", "Pb 4.369 2.522 41.049", "Se 2.184 1.261 42.900", "Pb 4.369 2.522 44.751", "Se 0.000 0.000 46.543", "Pb 2.184 1.261 48.325", "Se 4.369 2.522 50.112", "Pb 0.000 0.000 51.894", "Se 2.184 1.261 53.679", "Pb 4.369 2.522 55.462"]}, "run_times": ["r²SCAN relaxation of the perfect crystal, in the DFT code (2 atoms): 11 s on 8 vCPUs (AMD EPYC).", "a search of a boundary's structures on the learned potential PET-MAD (32 atoms): 36 s on 16 vCPUs (AMD EPYC).", "r²SCAN relaxation of a fault, with single points of it and of the perfect crystal, in the DFT code (32 atoms): 1,178 s on 16 vCPUs (Intel Xeon).", "HSE06 single points on r²SCAN's structures, in the DFT code (32 atoms): 1,153 s on 16 vCPUs (AMD EPYC 9755).", "PBEsol search for the perfect crystal's volume, in the DFT code (2 atoms): 6 s on 8 vCPUs (AMD EPYC 9755).", "PBEsol single points on r²SCAN's structures, in the DFT code (32 atoms): 221 s on 16 vCPUs (AMD EPYC 9755).", "LDA search for the perfect crystal's volume, in the DFT code (2 atoms): 8 s on 8 vCPUs (AMD EPYC 9755).", "LDA single points on r²SCAN's structures, in the DFT code (32 atoms): 228 s on 16 vCPUs (AMD EPYC 9755).", "TASK single points on r²SCAN's structures, in the DFT code (32 atoms): 440 s on 16 vCPUs (AMD EPYC 9755)."]}